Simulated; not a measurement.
{"formula": "K3BAs2", "space_group": "C2/c", "property": "refractive index and optical absorption", "method": {"name": "r²SCAN+rVV10 by independent particles, moved to HSE06's gap, without excitons, local fields, phonons or spin–orbit coupling", "program": "dft", "known_error": "In our tests on 54 crystals with direct gaps over 1.2 eV, it missed the refractive index measured below the gap by 3% on average, while Abbe numbers were about a quarter too high, and absorption near the edge was often only half the measured."}, "notes": ["Local fields, which are strong in a molecule or a molecular ion, would lower the index most along its bonds, and can halve the birefringence.", "The onsets share the error of HSE06's gap. In our tests on 150 semiconductors to which it gave 1 to 4 eV, HSE06 missed the measured gap by 0.3 eV on average, and was up to about 1 eV too narrow in ionic ones.", "Coordinates of k are in the reciprocal axes of the conventional cell.", "The remaining notes are on the crystal's structure and ground state.", "The gap in r²SCAN+rVV10 is typically 20 to 30% too narrow, by our tests."], "values": {"refractive_index_at_long_wavelengths": 2.23, "electronic_permittivity": 4.96, "refractive_index_at_589_nm": 2.53, "refractive_index_at_589_nm_by_polarisation": {"along b": 2.08, "at 50° from c": 2.08, "at 28° from a": 3.24}, "birefringence_at_long_wavelengths": 0.719, "birefringence_at_589_nm": 1.164, "abbe_number": null, "onset_of_direct_absorption_at_1_per_μm_eV": 2.63, "onset_above_band_gap_eV": 0.52, "onset_of_direct_absorption_at_10_per_μm_eV": 2.73, "direct_absorption_at_589_nm_per_μm": 0, "efficiency_of_an_ideal_solar_cell_0.5_μm_thick_by_direct_absorption_percent": 8.4}, "structure": {"cell": {"a": 9.483, "b": 8.987, "c": 9.194, "beta": 111.88}, "sites": [["K", "4e", 0, 0.1475, 0.25], ["K", "8f", 0.2025, 0.4467, 0.982], ["B", "4e", 0, 0.7838, 0.25], ["As", "8f", 0.1324, 0.2214, 0.6424]], "relaxed_in": "r²SCAN+rVV10", "starting_structure": "a calculated one from the Materials Project"}, "ground_state": {"method": "r²SCAN+rVV10", "program": "dft", "energy_above_hull_meV_per_atom": 0, "magnetic_order": "none"}, "notes_on_the_results": {"notes": ["Every transition is moved up by 0.38 eV, which makes the least direct gap 2.39 eV, as in HSE06. The band gap in HSE06 is 2.11 eV, and without phonons nothing is absorbed between the two.", "The transition across r²SCAN+rVV10's least direct gap, at a point near k = (0.57, 0, −0.48), is forbidden or nearly so: its Kane energy 2|p|²/m is under 0.01 eV. The first transition at that point whose mean Kane energy is 1 eV or more lies 0.43 eV higher.", "Some polarisation reaches 1 per μm at 2.60 eV, and at 2.97 eV all of them do, a spread of 0.37 eV. The first polarisation lies at 32° from c and the last along b, 90° apart.", "Up to 9 eV, the mean ε₂, smoothed, has peaks of 6.9 at 3.4 eV, 4.5 at 5.1 eV, 4.7 at 6.5 eV and 4.2 at 7.7 eV.", "The mean index rises by 0.4500 from 656 to 486 nm, for an Abbe number of 3.4, which doesn't count, since the crystal absorbs at or near those wavelengths.", "Sunlight (AM1.5G) offers 12.4 mA/cm² above the band gap of 2.11 eV, of which a film 500 nm thick on a mirror, with no reflection at its front, absorbs 5.1 by direct transitions. With only the radiative loss of a perfect absorber with that gap, a film's efficiency would be 8.4%."]}, "run_times": {"this_property": ["HSE06 single point with band energies (12 atoms, 45 k-points, bands at 6 k-points): 35 s on 16 vCPUs (AMD EPYC).", "r²SCAN+rVV10 single point with independent-particle optics, 2 runs (12 atoms, 48 k-points): 27 s (1 k-point for the optics, 24 empty bands) and 6.3 min (64 empty bands) on 4 vCPUs (AMD EPYC).", "Together these used 36 vCPU-minutes."]}}